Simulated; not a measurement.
{"formula": "Y6RuAg5", "space_group": "Cmmm", "property": "orbital make-up of the electronic states", "method": {"name": "r²SCAN, with Löwdin's projections of the states", "program": "our DFT code", "known_error": "In our tests on 61 crystals, our DFT code and VASP agreed within 0.05 eV on a centre and 1 point on a share nine times in ten, but another choice of orbitals often changes a share by 10 to 60% of itself, and typically moves a centre by 0.1 eV, or by 0.3 for an early metal's d and 0.7 for a metal's p."}, "notes": ["Our DFT code projects the states on free atoms' orbitals, made orthogonal by Löwdin's method, and our own script averages over energy, so counts and shares are approximate.", "A shell's centre is the mean energy of the middle 80% of its filled states, over all its element's atoms, and its marks are the means around their 10% and 90% points. Its count includes its share of the bonds, so a formally empty shell has one too.", "Energies are from the Fermi level, and states are counted down to −12 eV, or −17 for Y 4d. A shell may have gaps between its marks, so its centre is a mean and needn't be a level. Weight in a distant band can pull a mark far out, and the centre too.", "Densities of states are of both spins, and are converged to about 5%, except beside narrow peaks and in dips. Those at the Fermi level are averaged over about 0.1 eV, so beside a steep edge they take in its tail.", "The rest of the states lies in shells that aren't named, such as most elements' outer s, or in no orbital, as between the atoms. Most metals' empty p shells aren't projected on, so their neighbours' counts and shares take in part of that weight.", "The d shell of Y is wide enough to take in part of the neighbours' states, so its weight in the filled states and at the Fermi level can be too high."], "structure": {"cell": {"a": 5.075, "b": 15.2, "c": 7.176}, "sites": [["Y", "4k", 0, 0, 0.2361], ["Y", "8n", 0, 0.3406, 0.2426], ["Ru", "2b", 0.5, 0, 0], ["Ag", "2c", 0.5, 0, 0.5], ["Ag", "4i", 0, 0.1709, 0], ["Ag", "4j", 0, 0.1678, 0.5]], "relaxed_in": "r²SCAN", "starting_structure": "a calculated one from the Alexandria database"}, "values": {"filled_shells": {"Y 4d": {"electrons_per_atom": 2.1, "centre_eV": -1.89, "lower_mark_eV": -5.1, "upper_mark_eV": -0.3}, "Ru 4d": {"electrons_per_atom": 7.5, "centre_eV": -1.73, "lower_mark_eV": -2.5, "upper_mark_eV": -1.0}, "Ag 4d": {"electrons_per_atom": 9.7, "centre_eV": -5.25, "lower_mark_eV": -5.6, "upper_mark_eV": -4.8}}, "states_at_the_fermi_level_per_eV_per_atom": 0.73, "mean_states_per_eV_per_atom_in_ranges_from_the_fermi_level": {"−1.5 to 0 eV": 0.58, "−0.3 to 0 eV": 0.67, "0 to 0.3 eV": 0.68, "0 to 1.5 eV": 0.72}, "shares_at_the_fermi_level_percent": {"Y 4d": 61, "Ru 4d": 6, "Ag 4d": 4, "the rest": 28}, "states_at_the_fermi_level_per_eV_per_atom_of_its_element": {"Y 4d": 0.89, "Ru 4d": 0.53, "Ag 4d": 0.077}}, "ground_state": {"method": "r²SCAN", "program": "our DFT code", "energy_above_hull_meV_per_atom": 13, "magnetic_order": "none"}, "notes_on_the_results": {"notes": ["Within 1.5 eV of the Fermi level the density of states, per eV and atom and averaged over about 0.1 eV, is highest (1.28) at +0.85 eV. It stays above half of that from −0.33 to +1.03 eV. Within 1.5 eV of the Fermi level it is lowest (0.34) at +1.20 eV."]}, "run_times": {"this_property": ["Our DFT code, r²SCAN single point with density of states (12 atoms, 320 k-points, 1,764-point k-mesh for the density of states): 37 s on 16 vCPUs (AMD EPYC)."]}}